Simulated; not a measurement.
{"formula": "La2RhPd3P4", "space_group": "P-4m2", "property": "plasma frequency and Fermi velocity", "method": {"name": "r²SCAN", "program": "The DFT code and BoltzTraP2 26.3.1", "known_error": "In our tests on 28 metals, its plasma frequencies missed the measured ones by 13% in the median and were mostly too high, most of all in the magnets Fe and FeSn, at 1.7 and 2.6 times the measured."}, "notes": ["BoltzTraP2 interpolated the bands from 720 irreducible k-points. The sums over the Fermi surface are at 300 K, without spin–orbit coupling. The plasma frequency is Drude's, unscreened. All electrons are taken to have one mean free path λ, which isn't calculated. Correlations that make electrons heavier are left out."], "structure": {"cell": {"a": 4.302, "c": 9.606}, "sites": [["La", "2g", 0, 0.5, 0.2545], ["Rh", "1a", 0, 0, 0], ["Pd", "1b", 0.5, 0.5, 0], ["Pd", "2g", 0, 0.5, 0.6158], ["P", "1c", 0.5, 0.5, 0.5], ["P", "1d", 0, 0, 0.5], ["P", "2g", 0, 0.5, 0.8709]], "relaxed_in": "r²SCAN", "starting_structure": "a calculated one from the Alexandria database"}, "values": {"plasma_frequency_eV": 3.44, "rms_fermi_velocity_1e5_m_per_s": 4.41, "resistivity_times_mean_free_path_1e-16_ohm_m2": 20.2, "lowest_plasma_frequency_eV": 2.36, "highest_plasma_frequency_eV": 3.87, "resistivity_times_mean_free_path_along_best_axis_1e-16_ohm_m2": 15.5, "resistivity_times_mean_free_path_along_worst_axis_1e-16_ohm_m2": 51.8}, "ground_state": {"method": "r²SCAN", "program": "dft", "energy_above_hull_meV_per_atom": 96, "magnetic_order": "none"}, "notes_on_the_results": {"notes": ["The plasma frequency is 3.87 eV in the ab plane and 2.36 along c, with a root mean square of 3.44. On their own k-mesh, these sums have 0.41 states per eV and atom at the Fermi level.", "The resistivity times λ is 15.5 × 10⁻¹⁶ Ω m² in the ab plane and 51.8 along c, with a harmonic mean of 20.2."]}, "run_times": {"this_property": ["r²SCAN single point with band energies (10 atoms, 256 k-points, bands at 56 k-points): 25 s on 4 vCPUs (AMD EPYC).", "r²SCAN single point with band energies, 6 runs (10 atoms, 256 k-points): from 13 s (bands at 126 k-points) to 32 s (bands at 320 k-points) on 16 vCPUs (AMD EPYC), summing to 2.6 min.", "BoltzTraP2, band interpolation and Boltzmann transport, 4 runs (10 atoms): from 4 s (6 bands, 56 irreducible k-points) to 9 s (6 bands, 720 irreducible k-points) on 4 vCPUs (AMD EPYC), summing to 23 s.", "Together these used 44 vCPU-minutes."]}}